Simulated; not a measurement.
{"formula": "Ba3MgNb2O9", "space_group": "P-3m1", "property": "the electronic and static permittivities, Born charges and optical vibrations at Γ", "method": {"name": "the dielectric response, starting from the crystal as relaxed in LDA", "program": "our DFT code", "run_in": "LDA", "as_run": ["Our DFT code calculated the response to a field and the vibrations at Γ by perturbation theory in LDA, for the relaxed crystal. The k-mesh may be coarse for the vibrations. It wasn't refined further, since a small error in their forces would change the static permittivity by under 4%."], "by_quantity": ["birefringence: LDA, of the electrons alone, at long wavelengths; in size", "refractive index: LDA, of the electrons alone, at long wavelengths"], "in_general": "Perturbation theory gives the electronic permittivity and, except in most magnets, the Born charges. Where it can't take the ground state's functional, another stands in. Harmonic vibrations give the ions' part. Against measurements, r²SCAN's electronic permittivity was typically 5% off (HSE06's 2%), at worst 31% high or 66% low, and the top frequency 3%. Across 120 crystals, r²SCAN's static permittivity was typically 4% off below 20, and 21% above. Our DFT code gives the electrons' response and force constants. A repeat uses VASP. Our own scripts take slopes where runs give only forces or Berry phases, impose symmetry and sum rules, find the modes, and apply Gonze and Lee's formulas."}, "notes": ["Our DFT code calculated the response to a field and the vibrations at Γ by perturbation theory in LDA, for the relaxed crystal. The k-mesh may be coarse for the vibrations. It wasn't refined further, since a small error in their forces would change the static permittivity by under 4%."], "structure": {"cell": {"a": 5.696, "c": 6.992}, "sites": [["Ba", "1a", 0, 0, 0], ["Ba", "2d", "1/3", "2/3", 0.3347], ["Mg", "1b", 0, 0, 0.5], ["Nb", "2d", "1/3", "2/3", 0.8216], ["O", "3e", 0.5, 0, 0], ["O", "6i", 0.1705, 0.8295, 0.6735]], "relaxed_in": "LDA", "starting_structure": "a measured one from the Crystallography Open Database"}, "values": {"electronic_permittivity": 4.94, "static_permittivity": 35.4, "refractive_index": 2.222, "birefringence": 0.034, "lowest_optical_vibration_at_Γ_in_cm⁻¹": 100, "highest_vibration_at_Γ_without_the_longitudinal_shift_in_cm⁻¹": 806, "highest_vibration_at_Γ_with_the_longitudinal_shift_in_cm⁻¹": 808}, "notes_on_the_results": {"notes": ["Electronic permittivity ε∞, with the ions held: 4.99 in the plane of a and b and 4.83 along c, with a mean of 4.94. Well below the gap and above the vibrations, the mean gives a refractive index of 2.222, and the birefringence is 0.034, with the lower index for a field along c.", "Born charges in e, as means over directions: Ba1 +2.76 (principal values +2.07, +3.10 and +3.10), Ba2 +2.83 (principal values +2.66, +2.66 and +3.16), Mg +2.83, Nb +6.63, O1 −3.00 (principal values −5.24, −1.91 and −1.84), O2 −2.58 (principal values −3.61, −2.08 and −2.06).", "Static permittivity, with the ions free and the cell held: 39.4 in the plane of a and b and 27.5 along c, with a mean of 35.4. Of the 30.5 that the ions add to the mean, 10.1 comes from the vibration at 139 cm⁻¹ (kinetic energy 44% Ba, 40% O and 14% Nb), 8.90 from that at 214 cm⁻¹ (61% O and 35% Nb) and 3.19 from that at 140 cm⁻¹ (45% Ba, 33% O and 20% Nb). The lowest vibration that adds 0.1 or more is at 100 cm⁻¹ (95% Ba), and adds 0.70. The polar vibrations' mean frequency, weighted by what each adds and taken over inverse squares, is 171 cm⁻¹.", "Optical vibrations at Γ, without the longitudinal shift, run from 100 to 806 cm⁻¹, and number 42. The lowest one's kinetic energy is 95% Ba, and the highest one's 99% O. With the field that a long polar wave brings, the highest frequency in any direction is 808 cm⁻¹."]}, "run_times": {"this_calculation": ["Our DFT code, LDA DFPT Γ-point phonons, permittivity and Born charges with their ground state (15 atoms, 4×4×4 k-mesh, 4×4×4 k-mesh for the density and further k-points of its own for the field's response): 26 s on 16 vCPUs (AMD EPYC)."]}}